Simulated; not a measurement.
{"formula": "BaMo3O10", "space_group": "P2_1/c", "property": "point defect", "of": {"defect": "Cl on O's site", "site": ["O", "4e", 0.4332, 0.6394, 0.9157]}, "method": {"name": "HSE06 supercell at one k-point, with the atoms held where r²SCAN left them after a search in PBEsol, and corrected for its size", "program": "VASP 6.6.1, with our DFT code for the band gap and the permittivities, and pydefect 0.10.1 for the correction"}, "notes": ["Only the nearest neighbours are listed, so longer bonds may be left out.", "In such a compound of Mo, HSE06's gap may be too wide as well as too narrow, and the levels' depths err with it.", "The remaining notes are on the crystal's structure and ground state.", "The gap in r²SCAN is typically 20 to 30% too narrow, by our tests."], "caution": "Some of these results are doubtful; see the notes after them.", "values": {"host_band_gap_eV": 3.76, "stable_charges": [1, 0], "further_charges_may_be_stable": true, "transition_levels": [{"charges": "+1/0", "above_valence_band_eV": null, "below_conduction_band_eV": null}]}, "structure": {"cell": {"a": 7.064, "b": 7.571, "c": 15.137, "beta": 106.35}, "sites": [["Ba", "4e", 0.1779, 0.1278, 0.3165], ["Mo", "4e", 0.2818, 0.137, 0.6002], ["Mo", "4e", 0.3296, 0.6473, 0.6348], ["Mo", "4e", 0.3479, 0.6276, 0.4148], ["O", "4e", 0.1069, 0.1468, 0.6607], ["O", "4e", 0.111, 0.6113, 0.6617], ["O", "4e", 0.1466, 0.1297, 0.4877], ["O", "4e", 0.189, 0.6152, 0.3066], ["O", "4e", 0.1961, 0.6359, 0.4909], ["O", "4e", 0.3439, 0.6128, 0.1195], ["O", "4e", 0.3663, 0.1205, 0.1149], ["O", "4e", 0.4332, 0.6394, 0.9157], ["O", "4e", 0.4318, 0.1128, 0.929], ["O", "4e", 0.4954, 0.135, 0.7577]], "relaxed_in": "r²SCAN", "starting_structure": "a calculated one from the Alexandria database"}, "ground_state": {"method": "r²SCAN", "program": "our DFT code", "energy_above_hull_meV_per_atom": 6, "magnetic_order": "none"}, "notes_on_the_results": {"notes": ["Charges from +1 to −1 were calculated, in a supercell of 112 atoms whose images lie 10.4 Å apart. There, at one mean-value k-point, away from Γ, VASP relaxed twelve defect structures with PBEsol, and then, with r²SCAN, the best at each charge that the defect held. A relaxation stops, often at its first step in the second functional, once it is predicted to gain under 4 meV more in the first or 8 meV in the second, and that gain is counted. One that runs out of steps may have up to 50 meV left. The size correction (after Kumagai and Oba) uses a static permittivity of 10 to 39 by axis. Of three sites it is on the one that is lowest at a charge of +1, by 0.09 and 1.21 eV in PBEsol. Its other charges were started only there, and on another site its levels may differ. Of the ten sites that O has, only three were calculated.", "VASP then ran HSE06 on three of the defect's structures and on the perfect cell, with the atoms held. Those are the states that were stable in r²SCAN or might become so, and the hybrid hasn't tested any other charge. The valence-band top is the perfect cell's highest level, moved by r²SCAN's step from its k-point to the true top, and the gap of 3.8 eV is HSE06's by our DFT code.", "As the Fermi level rises through the gap, the defect's charge goes from +1 to 0. (+1/0) isn't settled: at a charge of 0, the study in r²SCAN, with self-interaction taken out, traps its electron, and the hybrid binds it less than that study does, and by under 0.6 eV if at all, on a structure from that study. It isn't known whether the defect can turn negative.", "Counting from the valence-band top, the study from r²SCAN's energies, in the same gap, has (+1/0) at 3.16 eV. That study's energy at a charge of 0 isn't plain r²SCAN's, whose self-interaction tends to spread a carrier. The trapped electron's energy is taken from its orbital, as calculated in the same structure without that carrier.", "At a charge of +1, it has 2 Mo at 2.40 to 2.61 Å, 3 O at 2.78 to 2.85 Å and 1 Ba at 3.03 Å, where O had 2 Mo at 1.86 to 2.09 Å, 2 O at 2.43 to 2.62 Å and 1 Ba at 2.84 Å, and lies 0.5 Å off the site.", "With self-interaction taken out, the study in r²SCAN traps an electron 0.60 eV from the conduction-band bottom, at a charge of 0. Methods can differ by half an eV or more on such a carrier, even on one structure.", "At a charge of −1 the extra electrons spread widely from each of the search's usual starting structures that settled in PBEsol, whose conduction band lies too low. So four distorted starting structures were relaxed again at a k-point where that band lies 0.19 eV higher. None gave a settled structure with those electrons localised in the gap. A DX centre isn't ruled out.", "These further numbers aren't settled. A state at a charge of 0 isn't counted, since a carrier is bound less than in r²SCAN with its self-interaction taken out. If it is counted, then by HSE06's own states, at +1 and 0, (+1/0) lies 0.28 eV below the conduction-band bottom.", "No starting structure put a second electron into the first one's distortion, so a state with two may lie lower than any here, which would deepen its level or add one."], "on_the_method": {"known_error": "Twenty donors' levels were 0.13 eV from measured ones on average, but the eight deeper than 0.1 eV were 0.3 off and the worst 1.2."}}, "run_times": {"this_property": ["Our DFT code, r²SCAN single point (56 atoms, 18 k-points): 12 s on 16 vCPUs (AMD EPYC).", "Our DFT code, HSE06 single point with band energies (56 atoms, 18 k-points, bands at 2 k-points): 11 min on 32 vCPUs (AMD EPYC).", "Our DFT code, r²SCAN single point with band energies (56 atoms, 24 k-points, bands at 4 k-points): 20 s on 16 vCPUs (AMD EPYC).", "Our DFT code, r²SCAN DFPT Γ-point phonons, permittivity and Born charges with their ground state (56 atoms, 24 k-points, further k-points of its own for the field's response): 6.3 min on 16 vCPUs (AMD EPYC).", "pydefect, finite-size charge corrections, 19 runs: 2 to 10 s each on 4 vCPUs, summing to 69 s.", "Its runs, timed or not, include those on the perfect crystal, and the semilocal search for the defect's structures."]}}